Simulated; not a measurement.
{"formula": "BiSbTe", "space_group": "Pnma", "property": "surface energy and work function", "of": {"face": "(2 1 0)", "termination": "Te, with Bi at 0.09 Å, Sb at 0.30 Å and Te at 2.99 Å beneath it as cut"}, "method": {"name": "r²SCAN+rVV10 on a slab", "program": "dft", "known_error": "In our r²SCAN tests, work functions were 0.2 eV too low on average and up to 0.7 (37 faces of 16 crystals), and five elements' mean surface energies within 21% of measurement; compounds' are untested."}, "notes": ["The surface stress is rough: in our test on one face of a metal, it went from 0.8 to 1.9 N/m with the mesh and the thickness.", "The cut isn't flat, but goes round some atoms.", "The cut breaks 6.0 Bi–Te (3.01 to 3.39 Å) and 1.5 Sb–Sb (2.88 Å) bonds per nm², besides 3.0 Sb–Te (3.67 Å) contacts, for the two new faces together.", "The slab is bare and stoichiometric. A learned potential (PET-OMat) chose its cut and starting positions, from which r²SCAN+rVV10 relaxed it. A reconstruction may have been missed, and no other thickness was tried.", "The values leave out spin–orbit coupling."], "caution": "The crystal's structure or ground state is in some doubt; see the notes after the results.", "values": {"surface_energy_J_per_m2": 0.52, "work_function_eV": 3.82, "tensile_surface_stress_averaged_over_directions_N_per_m": -0.3, "outer_atoms_move_out_from_slab_middle_A": {"Te": -0.01}}, "structure": {"cell": {"a": 8.396, "b": 4.266, "c": 11.088}, "sites": [["Bi", "4c", 0.1492, 0.25, 0.2235], ["Sb", "4c", 0.1145, 0.25, 0.4924], ["Te", "4c", 0.085, 0.25, 0.8487]], "relaxed_in": "r²SCAN+rVV10", "starting_structure": "a calculated one from the Alexandria database", "slab": {"atoms": 48, "thickness_A": 12.0, "surface_cell": {"a": 11.09, "b": 11.97, "gamma": 90.0}}}, "ground_state": {"method": "r²SCAN+rVV10", "program": "dft", "energy_above_hull_meV_per_atom": 64, "magnetic_order": "none"}, "notes_on_the_results": {"notes": ["The remaining notes are on the crystal's structure and ground state.", "The ground state's bands, in r²SCAN+rVV10, touch or overlap only slightly, and that functional can close a real gap.", "Spin–orbit coupling takes the ground state's density of states at the Fermi level from 0.02 to 0.05 per eV per atom."]}, "run_times": {"this_property": ["The learned potential PET-OMat, first guess at the structure, which DFT may not use (12 atoms): 11 s on 4 vCPUs (Intel Xeon).", "The learned potential PET-OMat, screening and relaxations of candidate slabs, 3 runs (at most 128 atoms): from 28 s (1 face) to 9.1 min (14 faces) on 16 vCPUs, summing to 13 min.", "r²SCAN+rVV10 relaxation in a fixed cell, 3 runs (cell with vacuum): from 41 s (24 atoms, 27 k-points, 7 steps) to 2.2 min (48 atoms, 16 k-points, 8 steps) on 16 vCPUs (AMD EPYC), summing to 4.0 min.", "r²SCAN+rVV10 single point, 5 runs: from 20 s (12 atoms, 91 k-points, cell with vacuum) to 71 s (48 atoms, 25 k-points, cell with vacuum) on 16 vCPUs (AMD EPYC), summing to 2.9 min.", "r²SCAN+rVV10 single point (12 atoms, 520 k-points): 2.1 min on 4 vCPUs (Intel Xeon 6975P-C).", "r²SCAN+rVV10 single point with band energies, 2 runs (cell with vacuum): 44 s (24 atoms, 52 k-points, bands at 21 k-points) and 1.7 min (48 atoms, 25 k-points, bands at 12 k-points) on 16 vCPUs (AMD EPYC).", "Together these used 6.1 vCPU-hours.", "These runs were for 3 cuts of its faces together."]}}